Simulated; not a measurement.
{"formula": "RhIrSe6", "space_group": "P-1", "property": "electric field gradients and quadrupole couplings", "method": {"name": "r²SCAN", "program": "dft", "known_error": "These runs use's own PAW data, which differ from the ground state's."}, "notes": ["The gradients are for atoms at rest. Vzz is the tensor's principal value of largest size. A coupling is the size of eQVzz/h, for the isotope's tabulated quadrupole moment Q (Stone, IAEA, INDC(NDS)-0833, 2021). A site's number counts its element's sites in the structure's order.", "Spin–orbit coupling is left out, which can move the gradients at and beside Ir. In our tests it moved some heavy elements' by next to nothing, and Bi's in Bi₂Se₃ by over half."], "caution": "Some of these results are doubtful; see the notes after them.", "values": {"sites": {"Rh": {"Vzz_1e21_V_per_m2": 4.68, "asymmetry": 0.79}, "Ir": {"Vzz_1e21_V_per_m2": 7.67, "asymmetry": 0.73, "Vzz_axis": "at 87° to its shortest bond (to Se)", "isotope": "191Ir", "quadrupole_coupling_size_MHz": 151, "highest_NQR_line_MHz": 82.0}, "Se1": {"Vzz_1e21_V_per_m2": 34.5, "asymmetry": 0.94}, "Se2": {"Vzz_1e21_V_per_m2": -37.2, "asymmetry": 0.94}, "Se3": {"Vzz_1e21_V_per_m2": 34.3, "asymmetry": 0.8}}}, "structure": {"cell": {"a": 5.959, "b": 6.031, "c": 6.073, "alpha": 118.5, "beta": 114.47, "gamma": 93.54}, "sites": [["Rh", "1a", 0, 0, 0], ["Ir", "1e", 0.5, 0.5, 0], ["Se", "2i", 0.1849, 0.6953, 0.1337], ["Se", "2i", 0.2975, 0.4221, 0.5028], ["Se", "2i", 0.3089, 0.0374, 0.8403]], "relaxed_in": "r²SCAN", "starting_structure": "a calculated one from the Alexandria database"}, "ground_state": {"method": "r²SCAN", "program": "dft", "energy_above_hull_meV_per_atom": 67, "magnetic_order": "none"}, "notes_on_the_results": {"notes": ["By Löwdin's projections in the DFT code, Ir's d orbitals hold 7.91 electrons, and dxy + dx²−y² − (dxz + dyz)/2 − dz² is −0.01, with z along the axis of Vzz. These counts move charge from anions to cations, so they compare only between sites with like neighbours, and to about 0.03 electron. A positive imbalance makes Vzz more positive, but uneven p orbitals, which aren't counted, often outweigh it.", "The gradient at Ir is less sure than the known error says.", "At Rh, Se1, Se2 and Se3, a coarser mesh of k-points may change the gradient by up to a quarter, or by 0.04 × 10²¹ V/m² where it is small.", "Where the asymmetry is near 1, Vzz's sign and axis say little.", "The remaining notes are on the crystal's structure and ground state.", "The ground state's bands, in r²SCAN, touch or overlap only slightly, and that functional can close a real gap."]}, "run_times": {"this_property": ["r²SCAN single point with electric field gradients (8 atoms, 2,548 k-points): 2.3 min on 16 vCPUs (Intel Xeon).", "r²SCAN single point with electric field gradients on a coarser k-mesh as a check (8 atoms, 1,210 k-points): 1.9 min on 16 vCPUs (Intel Xeon).", "r²SCAN single point (8 atoms, 576 k-points): 24 s on 16 vCPUs (AMD EPYC).", "Together these used 73 vCPU-minutes."]}}